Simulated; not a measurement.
{"property": "core-level binding energies and their shifts (XPS)", "surface": "bare Ge(100), with buckled dimers (p(2×2))", "species": "SiH2Cl2 (dichlorosilane), after a reaction on the surface. It is split into ClH2Si (bonded to the surface's Ge) and Cl (bonded to the surface's Ge). Within the adsorbate 1 Si–Cl bond opened.", "structure_from": "r²SCAN+rVV10 in our DFT code relaxed it, after a search with a learned potential. That search was for the whole adsorbate and met this product on the way, so other products may lie lower, and the barrier to it wasn't calculated. In that functional it lies at -1.56 eV from the clean slab and the free adsorbate.", "series": ["Core levels of the products of the adsorption of the chlorosilanes on bare Ge(100), with buckled dimers (p(2×2)), changing the number of Cl", "Core levels of the products of the adsorption of the disubstituted silanes, SiH2X2, on bare Ge(100), with buckled dimers (p(2×2)), changing the group X", "Core levels of the products of the adsorption of SiH2Cl2 on the bare (100) faces of group IV, changing the crystal", "Core levels of the products of the adsorption of SiH2Cl2 on Ge(100), changing how the surface is ended"], "slab": "The slab was cut from the bulk crystal, with 7 atomic layers and an H-capped back. The lowest 2 layers and their H are held. Here its cell has 56 Ge, 18 H, Si and 2 Cl in all, on 1.28 nm², which makes 0.78 of the added species per nm². The p(2×2) buckling stands in for the real face's closely related c(4×2).", "definition": "A binding energy is the energy that takes one electron out of that atom's core shell, with the other electrons relaxed and the nuclei held, as in the main line of an X-ray photoelectron spectrum (XPS). It counts from the clean face's vacuum level, with the substrate's own lines held where they are on the clean face, as spectra are aligned in practice. A measured spectrum counts from the sample's Fermi level, and so lies several eV lower, so it's the distances between the lines here, the substrate's included, that compare with one. A shift is this line less the other, so that a positive one is a higher binding energy. Its initial-state part is the change in the depth of the shell's Kohn–Sham level without a hole, and its final-state part is the rest, which is negative where the hole is better screened. Satellites, multiplets and vibrations are left out.", "method": "Plane-wave PAW DFT in VASP 6.6.1, in r²SCAN, HSE06 and PBEsol, all on that one structure, with a cutoff of 450 eV, real-space projectors, Gaussian smearing of 0.05 eV, a shifted 2×2 mesh, and the Coulomb kernel cut off across the vacuum. The PAW files are Ge_d, H, Si_GW and Cl_GW. Each energy is the difference of two self-consistent total energies, with and without the hole (ΔSCF). The hole is spherical and has no spin, and the rest of the core is frozen. The runs have no spin. The electron leaves the slab. Our own classical correction turns the thin slab, with a hole in every cell, into a thick solid with one hole. It treats the hole as a charge in a layered dielectric (after Komsa and Pasquarello, Phys. Rev. Lett. 110, 095505, 2013), whose permittivity is the slab's own answer to a field in r²SCAN. With a hole the bands' fillings are held, with few or no empty bands, so VASP's warnings of too few bands and of their order are expected. The energy is minimised until a step gains under 3 meV, or for at most 16 steps (twice, if those still gain over 30), in PBEsol from the ground state's orbitals, and then in each other functional from the last one's. That aims at the state which grows out of the ground state, though where the hole pulls an empty level down, electrons can drift into it. Ge's 3d shell is in the valence, so a hole in its 3p shell stands in for one in 3d. HSE06 took one point of that mesh, plus r²SCAN's change from there to the whole mesh. Charges are Bader's, from critic2, and count the hole's own. They're only a rough guide to a shift, since a hole makes its atom's basin swell, and the border between two atoms of one element moves easily. So a species' gain of Bader electrons overstates what the hole draws from the slab, most of all where its atom is bonded to the surface. A bond here is a distance within about 0.4 Å of the sum of two covalent radii. For H that is 0.3 Å, so a line's fragment may be named without an H that bridges to the surface.", "scale": "The calculation gives only differences, so each functional is made to match one measured line of each element, which no shift depends on: Si 2p3/2 at 107.1 eV in SiH4 gas (our estimate from the 107.3 eV that Ozaki et al., 2016 give for Si 2p, which we take for the doublet's centre); Cl 2p3/2 at 207.39 eV in HCl gas (as given by Beach, 1985); Ge 3d5/2 at 36.85 eV in GeH4 gas (our estimate from the unresolved doublet's 36.9 eV in Perry and Jolly, 1973, on a later calibration).", "known_errors": "Our lab check was on bare and ended faces of Si, Ge, diamond and SiC, small organic molecules on Si and Ge, and bare III–V faces. r²SCAN missed 31 measured shifts between two lines of one element in one sample by 0.12 eV on average, or 25% of their mean size (HSE06 by 0.12 eV and PBEsol by 0.14 eV), and by 0.6 at most, and had the right sign in 24 of the 25 of 0.2 eV or more. It missed 6 distances between lines of unlike elements by 0.17 eV on average, or 0.06% (HSE06 by 0.16 eV and PBEsol by 0.24 eV), and by 0.3 at most. In a change of those from one species or surface to another it missed by 0.23 eV, or 25% of the changes' mean size. That met our own marks. It had no case like this one, with such a species on this sort of substrate, so these values' errors may be larger. On the molecules by which we chose the PAW files, r²SCAN's shifts differed on average from those of all-electron PySCF, whose whole core relaxes, by 0.18 eV for Si (7%; 6 molecules; 0.11 eV in the final-state part alone), 0.09 eV for Cl (3%; 7 molecules; 0.03 eV in the final-state part alone) and 0.04 eV for Ge (1%; 5 molecules; 0.10 eV in the final-state part alone). In tests on a few insulators and semiconductors, a line moved by 0.03 eV on average and 0.16 at most with the holes twice as far apart, at the same coverage (21 holes, in PBEsol); by 0.03 eV on average and 0.10 at most with a thicker slab (9 holes, in PBEsol); by 0.01 eV on average and 0.08 at most with a finer k-mesh (15 holes, in PBEsol); by 0.03 eV on average and 0.13 at most with a cutoff of 600 eV and exact projectors (9 holes, in r²SCAN). No shift of a surface species from a free molecule was checked against measurements, and such a one also has the error of the face's vacuum level. The lines are for this coverage, and include the field of the species in the other cells. In three PBEsol tests outside metals, a quarter of the coverage moved a line by 0.14 to 0.37 eV, or 14 to 27% of the species' change to the vacuum level. A line also depends on its structure: bonds 0.02 Å shorter moved one molecule's Hf 4f by 0.22 eV.", "substrate": {"about": "Its own lines are of a hole on one atom near the clean slab's middle, which is only 4 Å under its outermost atoms, moved by their initial-state shifts to the mean of that element's atoms there.", "binding_energy_eV": {"Ge 3d5/2": {"r²SCAN": 33.8, "HSE06": 33.82, "PBEsol": 33.82}}, "standard_deviation_of_those_atoms'_levels_in_r²SCAN_eV": {"Ge": 0.07}, "electronic_permittivity_in_the_slab's_middle_in_r²SCAN": 15.1, "change_of_the_vacuum_level_from_the_clean_face's_in_r²SCAN_eV": 0.22}, "lines": [{"line": "Si 2p3/2", "atom": "Si1", "which_is": "Si in ClH2Si, bonded to 2 H and Cl, and to Ge of the surface", "atoms_like_it_with_itself": 1, "bond_lengths_ang": {"H": [1.48, 1.48], "Cl": [2.08], "surface Ge": [2.37]}, "height_over_the_clean_face's_outermost_heavy_atom_ang": 1.7, "binding_energy_eV": {"r²SCAN": 105.74, "HSE06": 105.75, "PBEsol": 105.63}, "shifts": [{"from": "free SiH2Cl2's Si bonded to 2 H and 2 Cl", "eV": {"r²SCAN": -3.11, "HSE06": -3.13, "PBEsol": -3.11}, "initial-state_part_in_r²SCAN_eV": -0.71, "final-state_part_in_r²SCAN_eV": -2.4}], "in_r²SCAN": {"bader_charge_without_and_with_the_hole_e": [2.11, 1.25], "species'_gain_of_bader_electrons_with_the_hole": 0.74, "correction_for_the_hole's_images_already_included_eV": 2.55}}, {"line": "Cl 2p3/2", "atom": "Cl2", "which_is": "Cl, bonded to Ge of the surface", "atoms_like_it_with_itself": 1, "bond_lengths_ang": {"surface Ge": [2.2]}, "height_over_the_clean_face's_outermost_heavy_atom_ang": 1.6, "binding_energy_eV": {"r²SCAN": 203.12, "HSE06": 203.07, "PBEsol": 203.1}, "shifts": [{"from": "free SiH2Cl2's Cl bonded to Si", "eV": {"r²SCAN": -3.33, "HSE06": -3.36, "PBEsol": -3.36}, "initial-state_part_in_r²SCAN_eV": -0.78, "final-state_part_in_r²SCAN_eV": -2.55}], "in_r²SCAN": {"bader_charge_without_and_with_the_hole_e": [-0.57, 0.07], "species'_gain_of_bader_electrons_with_the_hole": 0.29, "correction_for_the_hole's_images_already_included_eV": 2.46}}, {"line": "Cl 2p3/2", "atom": "Cl3", "which_is": "Cl in ClH2Si, bonded to Si", "atoms_like_it_with_itself": 1, "bond_lengths_ang": {"Si": [2.08]}, "height_over_the_clean_face's_outermost_heavy_atom_ang": 1.5, "binding_energy_eV": {"r²SCAN": 204.39, "HSE06": 204.34, "PBEsol": 204.3}, "shifts": [{"from": "free SiH2Cl2's Cl bonded to Si", "eV": {"r²SCAN": -2.06, "HSE06": -2.09, "PBEsol": -2.15}, "initial-state_part_in_r²SCAN_eV": -0.1, "final-state_part_in_r²SCAN_eV": -1.96}], "in_r²SCAN": {"bader_charge_without_and_with_the_hole_e": [-0.78, -0.02], "species'_gain_of_bader_electrons_with_the_hole": 0.36, "correction_for_the_hole's_images_already_included_eV": 2.59}}, {"line": "Ge 3d5/2", "atom": "Ge4", "which_is": "surface Ge bonded to 3 Ge, and to Si of the species", "atoms_like_it_with_itself": 1, "bond_lengths_ang": {"Ge": [2.45, 2.45, 2.5], "species Si": [2.37]}, "height_over_the_clean_face's_outermost_heavy_atom_ang": -0.4, "binding_energy_eV": {"r²SCAN": 33.86, "HSE06": 33.92, "PBEsol": 33.88}, "shifts": [{"from": "the substrate's own line", "eV": {"r²SCAN": 0.06, "HSE06": 0.09, "PBEsol": 0.06}, "initial-state_part_in_r²SCAN_eV": -0.04, "final-state_part_in_r²SCAN_eV": 0.1}], "in_r²SCAN": {"bader_charge_without_and_with_the_hole_e": [-0.12, -0.63], "correction_for_the_hole's_images_already_included_eV": 2.26}}, {"line": "Ge 3d5/2", "atom": "Ge5", "which_is": "surface Ge bonded to 3 Ge, and to Cl of the species", "atoms_like_it_with_itself": 1, "bond_lengths_ang": {"Ge": [2.46, 2.46, 2.5], "species Cl": [2.2]}, "height_over_the_clean_face's_outermost_heavy_atom_ang": -0.5, "binding_energy_eV": {"r²SCAN": 34.29, "HSE06": 34.35, "PBEsol": 34.27}, "shifts": [{"from": "the substrate's own line", "eV": {"r²SCAN": 0.49, "HSE06": 0.52, "PBEsol": 0.44}, "initial-state_part_in_r²SCAN_eV": 0.28, "final-state_part_in_r²SCAN_eV": 0.21}], "in_r²SCAN": {"bader_charge_without_and_with_the_hole_e": [0.43, 0.18], "correction_for_the_hole's_images_already_included_eV": 2.26}}], "agreement_of_the_functionals": {"shifts_whose_sign_they_agree_on": 4, "shifts_whose_sign_they_disagree_on": 0, "other_shifts_within_0.1_eV_of_zero_in_one_or_more": 1, "their_mean_span": "0.05 eV, or 3% of the shifts' mean size"}, "clean_face's_top_atoms'_binding_energies_in_r²SCAN_eV": ["Ge bonded to 3 Ge, 0.0 Å deep: 33.29", "Ge bonded to 4 Ge, 1.6 Å deep: 33.65", "Ge bonded to 3 Ge, 0.8 Å deep: 33.86"], "structure": {"about": "In Å, with z along the outward normal. The atoms with lines are numbered, and the rest of the species and the slab's nearest atoms follow.", "cell_ang": [[11.313, 0.0, 0.0], [0.0, 11.313, 0.0], [0.0, 0.0, 23.0]], "atoms": ["Si1 0.00 0.00 0.00", "Cl2 2.84 -2.88 -0.14", "Cl3 -1.37 1.55 -0.24", "Ge4 0.64 -0.68 -2.17", "Ge5 2.41 -2.45 -2.26", "H -0.68 -1.08 0.76", "H 1.14 0.54 0.77", "Ge -1.27 -1.58 -3.42", "Ge 1.53 1.23 -3.42", "Ge 1.31 -4.37 -3.35", "Ge 4.33 -1.36 -3.35", "Ge 0.09 -2.98 -4.96"]}, "run_times": ["the ground state of a slab in VASP, in PBEsol and then r²SCAN, with its answer to a field (77 atoms): 1,617 s on 16 vCPUs (AMD EPYC).", "the ground state of a slab in VASP, in PBEsol and then r²SCAN and then HSE06 (77 atoms): 2,979 s on 16 vCPUs (AMD EPYC).", "a core hole of a slab in VASP, in PBEsol and then r²SCAN, 5 runs (77 atoms): 464 to 796 s each on 16 vCPUs (AMD EPYC, Intel Xeon).", "a core hole of a slab in VASP, in PBEsol and then r²SCAN and then HSE06, 5 runs (77 atoms): 1,662 to 2,212 s each on 16 vCPUs (AMD EPYC, Intel Xeon)."]}